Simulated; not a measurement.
{"formula": "Ag2HgGeTe2S2", "space_group": "C2", "property": "point defect", "of": {"defect": "N on S's site"}, "method": {"name": "r²SCAN+rVV10 supercell at one k-point, searched from several starting structures in PBEsol, corrected for its size, and set against HSE06's band edges", "program": "VASP 6.6.1, with our DFT code for the band edges and the permittivity, and pydefect 0.10.1 for the correction", "known_error": "Twenty-four acceptors' levels were 0.26 eV from measured ones on average, and mostly too deep; formation energies were 0.5 eV off for Schottky and Frenkel pairs, nearly all in halides, and a like calculation of neutral oxygen vacancies was 0.8 eV off."}, "notes": ["Charges from +1 to −1 were calculated, in a supercell of 48 atoms whose images lie 11.2 Å apart. There, at one mean-value k-point, away from Γ, VASP relaxed nine defect structures with PBEsol, and then, with r²SCAN+rVV10, the best at each charge that the defect held. A relaxation stops, often at its first step in the second functional, once it is predicted to gain under 4 meV more in the first or 8 meV in the second, and that gain is counted. One that runs out of steps may have up to 50 meV left. The size correction (after Kumagai and Oba) uses a static permittivity of 12.4 to 16.5 by axis, from our DFT code's perturbation theory with r²SCAN. That functional gives this crystal a direct gap of only 0.45 eV, so the permittivity is a rough one, from a coarse k-mesh that avoids the points of high symmetry.", "N₂ is taken as no richer than at 1000 K and 1 bar, and all else is at 0 K.", "The remaining notes are on the crystal's structure and ground state.", "r²SCAN+rVV10 puts Cu's and Ag's filled d levels too high, so such a compound's gap is typically 0.6 to 1.1 eV too narrow, and can close.", "With spin–orbit coupling a gap in r²SCAN+rVV10 is usually too narrow, so it needn't be nearer the real one than the gap without."], "caution": "Some of these results are doubtful; see the notes after them.", "structure": {"cell": {"a": 13.286, "b": 5.929, "c": 5.912, "beta": 114.69}, "sites": [["Ag", "4c", 0.245, 0, 0.3191], ["Hg", "2a", 0, 0.4226, 0], ["Ge", "2b", 0, 0.9197, 0.5], ["Te", "4c", 0.139, 0.1829, 0.8427], ["S", "4c", 0.1063, 0.7268, 0.3582]], "relaxed_in": "r²SCAN+rVV10", "starting_structure": "a calculated one from the Open Quantum Materials Database"}, "values": {"host_band_gap_eV": 0.86, "stable_charges": [0, -1], "transition_levels": [{"charges": "0/-1", "above_valence_band_eV": 0.13, "below_conduction_band_eV": 0.73, "kind": "probably a shallow acceptor"}], "formation_energy_with_fermi_level_at_valence_band_top_eV": {"0": 3.21, "-1": 3.34}, "formation_energy_with_fermi_level_in_mid_gap_eV": 2.91, "growth_for_these_energies": {"favours_the_defect": "most", "chemical_potentials_from_elements_at_0_K_eV": {"N": -1.03, "S": -0.6}, "in_equilibrium_with": ["the phases into which the crystal would decompose, in its place", "elemental Ge", "N₂ gas at 1000 K and 1 bar", "solid GeS₂ from the Materials Project"]}, "unpaired_electrons": {"0": 1, "-1": 0}}, "ground_state": {"method": "r²SCAN+rVV10", "program": "our DFT code", "energy_above_hull_meV_per_atom": 47, "magnetic_order": "none"}, "notes_on_the_results": {"notes": ["Aligned by the mean electrostatic potential, HSE06's valence-band top lies 0.31 eV below r²SCAN+rVV10's, and its conduction-band bottom 0.15 eV above r²SCAN+rVV10's, whose gap is 0.40 eV with the supercell's settings. These values leave out spin–orbit coupling, which narrows the ground state's gap by 0.11 eV. Unless it is said below, a deep level stays put while those edges move, so its depth changes by that edge's shift.", "At a charge of 0 the hole has a wide orbital made of the band's own states, so that hole's energy is counted from the valence-band top, and moves with it from r²SCAN to HSE06.", "At a charge of −1, it has 1 Ge at 1.80 Å, 2 Ag at 2.23 Å and 1 Hg at 2.23 Å, where S had 1 Ge at 2.24 Å, 2 Ag at 2.49 to 2.53 Å and 1 Hg at 2.69 Å. At a charge of 0, with one unpaired electron and 38% of the atoms' spin on one N, one Te and one Ag, it has 1 Ge at 1.82 Å, 2 Ag at 2.20 Å and 1 Hg at 2.27 Å, where S had 1 Ge at 2.24 Å, 2 Ag at 2.49 to 2.53 Å and 1 Hg at 2.69 Å.", "These energies put the crystal 47 meV per atom above its competing phases of other formulas, so it is taken as level with them, which narrows the chemical potentials' range or fixes them.", "With the Fermi level at the valence-band top, the formation energy is 3.30 eV at a charge of +1. By these runs that charge is never stable, and in a larger cell the defect may not keep it.", "The level (0/−1) is probably shallow, since nearly all of its depth is the correction for the cell's size. Only the nearest neighbours are listed, so longer bonds may be left out."]}, "run_times": {"this_property": ["Our DFT code, r²SCAN single point, 2 runs (8 atoms): 6 s (48 k-points) and 11 s (200 k-points) on 4 vCPUs.", "Our DFT code, r²SCAN single point with band energies, 4 runs (8 atoms): from 11 s (120 k-points, bands at 10 k-points) to 35 s (120 k-points, bands at 179 k-points) on 4 vCPUs (Intel Xeon), summing to 83 s.", "Our DFT code, HSE06 single point with band energies (8 atoms, 75 k-points, bands at 3 k-points): 81 s on 16 vCPUs (AMD EPYC).", "Our DFT code, HSE06 single point (8 atoms, 75 k-points): 70 s on 16 vCPUs (AMD EPYC).", "Our DFT code, r²SCAN DFPT permittivity and Born charges with their ground state (8 atoms, 42 k-points): 4.3 min on 4 vCPUs (Intel Xeon 6975P-C).", "Our DFT code, r²SCAN DFPT Γ-point phonons with their ground state (8 atoms, 42 k-points): 33 min on 4 vCPUs (Intel Xeon 6975P-C).", "pydefect, finite-size charge corrections, 8 runs: 3 s each on 4 vCPUs (AMD EPYC), summing to 24 s.", "Its runs, timed or not, include those on the perfect crystal, and any on an element, but not those behind its hull of competing phases."]}}